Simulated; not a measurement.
{"formula": "ZnGa2SiAs4", "space_group": "I-42m", "property": "Seebeck coefficient against doping and temperature", "of": {"carriers": "electrons"}, "method": {"name": "Boltzmann equation at a constant relaxation time, on r²SCAN's bands with spin–orbit coupling", "program": "The DFT code and BoltzTraP2 26.3.1"}, "notes": ["BoltzTraP2 interpolated the bands from 274 k-points that symmetry leaves distinct, and misses further points near the edges by about 1 meV.", "Each mass is that of one parabolic band with as many electrons and the same conductivity or Seebeck coefficient.", "The values without an axis are for grains of all orientations side by side.", "While one sign of carrier conducts, the coefficient depends on how the relaxation time changes with energy, and not on its length. The second set of values has scattering in proportion to the density of states, which in doped crystals missed measurements by more, nearly always falling short, and sometimes had the wrong sign.", "Doping only moves the Fermi level in the static crystal's bands, which is crude at 10²¹ per cm³. Phonon drag and polarons are left out, and whether the crystal can be so doped or so heated isn't calculated.", "The remaining notes are on the crystal's structure and ground state.", "The gap in r²SCAN is typically 20 to 30% too narrow, by our tests."], "caution": "Some of these results are doubtful; see the notes after them.", "values": {"net_doping_per_cm3": [1e+18, 1e+19, 1e+20, 1e+21], "seebeck_coefficient_microvolt_per_K": {"300 K": [-344, -163, -59, -43], "600 K": [-454, -264, -128, -80], "900 K": [-546, -354, -197, -111]}, "seebeck_coefficient_with_scattering_by_density_of_states_microvolt_per_K": {"300 K": [-284, -111, -12, -11], "600 K": [-376, -186, -37, -8], "900 K": [-438, -244, -75, -9]}, "seebeck_coefficient_by_axis_microvolt_per_K": {"a": {"300 K": [-347, -166, -62, -41], "600 K": [-459, -269, -131, -77], "900 K": [-550, -357, -198, -108]}, "c": {"300 K": [-339, -158, -52, -48], "600 K": [-444, -254, -122, -86], "900 K": [-538, -347, -196, -116]}}, "conductivity_over_relaxation_time_1e18_per_ohm_m_s": {"300 K": [0.18, 1.7, 14, 90], "600 K": [0.16, 1.5, 13, 88], "900 K": [0.14, 1.3, 12, 84]}, "conductivity_over_relaxation_time_by_axis_1e18_per_ohm_m_s": {"a": {"300 K": [0.18, 1.8, 15, 95], "600 K": [0.17, 1.6, 14, 93], "900 K": [0.14, 1.4, 13, 89]}, "c": {"300 K": [0.18, 1.7, 11, 81], "600 K": [0.15, 1.4, 11, 78], "900 K": [0.12, 1.2, 9.9, 74]}}, "undoped_seebeck_coefficient_microvolt_per_K": {"600 K": -507, "900 K": -327}, "undoped_seebeck_coefficient_with_scattering_by_density_of_states_microvolt_per_K": {"600 K": -838, "900 K": -568}, "undoped_seebeck_coefficient_by_axis_microvolt_per_K": {"a": {"600 K": -541, "900 K": -362}, "c": {"600 K": -434, "900 K": -249}}, "undoped_conductivity_over_relaxation_time_1e18_per_ohm_m_s": {"600 K": 4.2e-05, "900 K": 0.0043}, "undoped_conductivity_over_relaxation_time_by_axis_1e18_per_ohm_m_s": {"a": {"600 K": 4.3e-05, "900 K": 0.0045}, "c": {"600 K": 4e-05, "900 K": 0.004}}, "undoped_carriers_of_each_sign_per_cm3": {"600 K": 190000000000000.0, "900 K": 2.2e+16}, "fermi_level_above_the_conduction_band_bottom_eV": {"300 K": [-0.03, 0.04, 0.2, 0.47], "600 K": [-0.14, -0.01, 0.18, 0.46], "900 K": [-0.27, -0.09, 0.13, 0.43]}, "conductivity_mass_in_electron_masses": {"300 K": [0.15, 0.16, 0.2, 0.31], "600 K": [0.18, 0.18, 0.22, 0.32], "900 K": [0.21, 0.21, 0.24, 0.34]}, "seebeck_mass_in_electron_masses": {"300 K": [0.31, 0.32, 0.43, 1.4], "600 K": [0.37, 0.38, 0.53, 1.4], "900 K": [0.5, 0.52, 0.67, 1.4]}, "highest_power_factor_over_relaxation_time_1e10_W_per_m_K2_s": {"300 K": 17, "600 K": 56, "900 K": 100}, "doping_at_that_power_factor_per_cm3": {"300 K": 1e+21, "600 K": 1e+21, "900 K": 1e+21}, "seebeck_coefficient_at_that_power_factor_microvolt_per_K": {"300 K": -43, "600 K": -80, "900 K": -111}, "with_a_coefficient_of_at_least_100_microvolt_per_K": {"highest_power_factor_over_relaxation_time_1e10_W_per_m_K2_s": {"300 K": 4.8, "600 K": 42}, "doping_at_that_power_factor_per_cm3": {"300 K": 2e+19, "600 K": 4e+20}, "seebeck_coefficient_at_that_power_factor_microvolt_per_K": {"300 K": -122, "600 K": -100}}, "gap_of_these_bands_eV": 1.2}, "structure": {"cell": {"a": 5.637, "c": 11.126}, "sites": [["Zn", "2a", 0, 0, 0], ["Ga", "4d", 0, 0.5, 0.25], ["Si", "2b", 0, 0, 0.5], ["As", "8i", 0.2435, 0.2435, 0.3781]], "relaxed_in": "r²SCAN", "starting_structure": "a calculated one from the Alexandria database"}, "ground_state": {"method": "r²SCAN", "program": "dft", "energy_above_hull_meV_per_atom": 1, "magnetic_order": "none"}, "notes_on_the_results": {"notes": ["The bands have a gap of 1.20 eV, against a gap of 1.28 eV without spin–orbit coupling.", "Within 0.3 eV of their bottom, the conduction bands have minima at Γ (one valley) and at the zone-boundary point k = (0.5, 0.5, 0) (2 valleys). Here k is in the reciprocal axes of the conventional cell. Valleys with a barrier of under 15 meV between them count as one.", "The undoped values hang on the gap, and the coefficient above all on the assumption that electrons and holes have the same relaxation time. At 600 and 900 K they hold only for a perfect crystal, since a real one's defects can outnumber so few carriers. At 600 K the coefficient can be tens of μV/K off, since the sums count no state over 18 kT from the Fermi level. At 300 K the gap is too wide for the sums to give them.", "The highest power factor is sought among the dopings of 10¹⁷ to 10²¹ per cm³ that give the coefficient the carriers' own sign, and leave the Fermi level within 0.5 eV of the gap. At 300, 600 and 900 K it is still rising at one of those limits. At 300 and 600 K its coefficient is under 100 μV/K in size, so the carriers' own conduction of heat would leave a poor thermoelectric."], "on_the_method": {"known_error": "In our only tests with gaps over 1 eV in r²SCAN, on three oxides and TiCoSb, whose gaps reach 2.2 eV, it fell short of all 14 measured coefficients, typically by a third."}}, "run_times": {"this_property": ["r²SCAN+SOC single point with band energies, 4 runs (8 atoms, 75 k-points): from 15 s (bands at 30 k-points) to 36 s (bands at 119 k-points) on 16 vCPUs (AMD EPYC), summing to 90 s.", "BoltzTraP2, band interpolation and Boltzmann transport (8 atoms, 16 bands, 274 irreducible k-points): 12 s on 4 vCPUs (AMD EPYC).", "BoltzTraP2, band interpolation and search for valleys (8 atoms, 16 bands, 274 irreducible k-points): 13 s on 4 vCPUs (AMD EPYC).", "Together these used 26 vCPU-minutes."]}}